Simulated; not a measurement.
{"fragment": "Mo(cyclo[CCHCHCHCH])", "formula": "MoC5H4", "face": "Mo(111)", "about": "Part of a network of reactions for the thermal atomic layer deposition of Mo on itself. The slab was cut from the crystal at rev-vdW-DF2's lattice (a = 3.149 Å), and is 9.7 Å thick, with its lowest 50% of atoms held. In rev-vdW-DF2 its surface energy is 8% above that of the lowest face that was tried, (110). In rev-vdW-DF2's tests of this slab with Cl, CO and an adatom, a finer k-mesh than the energies' moved an energy of adsorption by up to 0.03 eV (1.5%), a wider cell (where the site was the same) by 0.010 eV (0.6%), and more held layers by 0.06 eV (3.7%), where the percentages are of those energies' mean size.", "method": "Plane-wave PAW DFT. rev-vdW-DF2 made the structures and vibrations, from starts that learned potentials proposed, and r²SCAN+rVV10, optB88-vdW and RPBE are single points on those structures. optB88-vdW is close kin to rev-vdW-DF2, so their agreement shows little, and RPBE has no dispersion, so it binds large fragments too weakly. A star marks what is adsorbed. Each fragment is alone in its cell on a clean face, where a film that grows is crowded and rough. Energies are electronic, with no zero-point energy unless they say so. The slab is Mo84, with its lowest 42 atoms held, in a cell of 1.20 nm² by 27.5 Å, with a dipole correction. Its k-mesh is 2×2 shifted for structures and 3×3 shifted for energies, which are extrapolated from a Gaussian smearing of 0.2 eV. Each energy had a search for lower electronic states. rev-vdW-DF2's also tested for a magnet, and the other methods have spin only where it found one. Free molecules and solids were relaxed in rev-vdW-DF2 too, in cells and meshes of their own, and each method has one cutoff for them and the slab. Atoms count as bonded within 1.22 times the sum of their covalent radii plus 0.1 Å, and hollows of different stacking aren't told apart. Wavenumbers are with the slab held still, so by the reduced mass the stretch of a bond to one of its atoms is too low, by up to about half where that atom is much the lighter.", "search": "The learned potential PET-MAD relaxed 112 starts, which were made by docking it at random sites. It then tried 96 changes to the lowest. Another learned potential relaxed 144 more starts. DFT relaxed 5 of the proposed structures.", "known_errors": ["Against 9 binding energies of H, O and small molecules on Ru, Rh and Ir, derived from measurements, the mean absolute error was 0.33 eV (29% of the mean size) in rev-vdW-DF2, 0.49 (43%) in r²SCAN+rVV10, 0.33 (29%) in optB88-vdW and 0.29 (25%) in RPBE. In rev-vdW-DF2, all of them were too strong. RPBE's error is mostly that of NH₃ and two alkanes, which it binds too weakly or not at all. In rev-vdW-DF2, 7 differences between them of over 0.2 eV (0.61 on average) were 25% off, and 100% had the right sign. So rev-vdW-DF2 missed our pass mark (0.2 eV and 25%, with differences under 50% off and 85% right in sign). Trends between faces are barely tested. No measured case had a halogen, a precursor or a large ligand, or was on Mo or a compound.", "In all 26 whole reactions that were checked against tabulated enthalpies (of metal halides, carbonyls and RuO₄), all four methods put the way from the gaseous precursor to the film too far uphill, by a mean 1.6 to 1.9 eV a molecule (47% to 57% of the mean size). Their spread doesn't show this error, and how it's shared among the steps is unknown.", "A random 75 early fragments were searched again, about three times as hard and from another seed. In rev-vdW-DF2 that found a state over 0.1 eV lower (3% of a mean formation energy) in 6 of them, by at most 0.8 eV. The larger ones among them had had about 50 to 65 starts on PET-MAD, where later ones have 112."], "first_starts_that_became_something_else_on_PET-MAD": {"MoH(cyclo[CCCHCHCH])*": 3, "Mo(cyclo[CCCHCHCH])* + H*": 1, "MoH* + cyclo[CCCHCHCH]*": 1, "Mo(CHCHCHCHC)*": 1}, "formation_energy_eV": {"reaction": "Mo(solid) + 5 CH4(g) → Mo(cyclo[CCHCHCHCH])* + 8 H2(g)", "rev-vdW-DF2": 4.13, "r²SCAN+rVV10": 4.67, "optB88-vdW": 4.2, "RPBE": 5.77, "range": "1.64 eV, 35% of their mean size (0.54 eV without RPBE)", "signs": "agree"}, "in_rev-vdW-DF2": {"bonded": "Mo to 7 Mo; C to 2 Mo (×2); C to 1 Mo (×2)", "bonds_to_the_slab_Å": {"Mo1–Mo(s)": [2.48, 2.63, 2.66, 2.75, 3.0, 3.01, 3.05], "C2–Mo(s)": [2.17, 2.27], "C3–Mo(s)": [2.61, 2.63], "C7–Mo(s)": [2.62], "C9–Mo(s)": [2.47]}, "own_bonds_Å": {"C2–C3": 1.46, "Mo1–C5": 2.24, "C3–C5": 1.46, "Mo1–C7": 2.61, "C5–C7": 1.45, "C2–C9": 1.46, "C7–C9": 1.43}, "bader_charge_e": -0.92, "bader_charges_e": {"Mo1": 0.19, "C2": -0.46, "C3": -0.22, "C5": -0.23, "C7": -0.19, "C9": -0.17}, "work_function_eV": {"clean": 4.27, "with_it": 4.05}, "d_band_centre_of_the_bonded_atoms_when_clean_eV": -0.16, "largest_move_of_a_slab_atom_Å": 0.17, "wavenumbers_cm-1": "97 132 149 165 180 201 211 243 345 577 613 649 692 772 786 822 832 950 959 1017 1023 1103 1204 1257 1316 1323 2889 3067 3069 3097", "poses_and_their_eV_above_it_on_the_structures_mesh": [["Mo to 7 Mo; C to 2 Mo (×2); C to 1 Mo (×2)", 0.0], ["Mo to 7 Mo; C to 1 Mo (×3)", 0.16], ["Mo to 7 Mo; C to 2 Mo (×2); C to 1 Mo (×2)", 0.44]], "structure_Å": "Mo1 0.00 0.00 0.88; C2 1.27 -3.19 1.45; C3 0.01 -2.58 1.85; H4 -0.93 -3.16 1.92; C5 0.24 -1.37 2.63; H6 -0.43 -0.98 3.40; C7 1.66 -1.11 2.56; H8 2.20 -0.39 3.18; C9 2.27 -2.22 1.87; H10 3.34 -2.42 1.87; Mo(s) -0.02 0.01 -1.60; Mo(s) -2.57 0.48 -0.69; Mo(s) 0.81 -2.46 -0.65; Mo(s) 1.68 1.96 -0.68; Mo(s) -0.86 2.39 0.09; Mo(s) 2.49 -0.44 0.16; Mo(s) -1.79 -1.94 0.07; Mo(s) 1.65 -4.86 0.12"}, "run_times": ["a search for a fragment's poses with the learned potential PET-MAD (94 atoms): 1,584 s on 16 vCPUs (Intel Xeon).", "relaxations with a learned potential, and not DFT (94 atoms): 33 s on one shared H100.", "rev-vdW-DF2 relaxation of a slab, 6 runs (84 to 94 atoms): 71 to 405 s each on 16 vCPUs (AMD EPYC, Intel Xeon).", "rev-vdW-DF2 single point on a slab, with a search for lower electronic states, 3 runs (84 to 94 atoms): 73 to 928 s each on 16 vCPUs (AMD EPYC, Intel Xeon).", "r²SCAN+rVV10 single point on a slab, with a search for lower electronic states, 2 runs (84 to 94 atoms): 220 to 270 s each on 16 vCPUs (AMD EPYC).", "optB88-vdW single point on a slab, with a search for lower electronic states, 2 runs (84 to 94 atoms): 70 to 99 s each on 16 vCPUs (AMD EPYC).", "RPBE single point on a slab, with a search for lower electronic states, 2 runs (84 to 94 atoms): 80 to 118 s each on 16 vCPUs (AMD EPYC, Intel Xeon).", "rev-vdW-DF2 force constants of an adsorbate by finite differences in the DFT code, 2 runs (94 atoms): 1,004 to 1,329 s each on 16 vCPUs (Intel Xeon)."]}